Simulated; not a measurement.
{"formula": "Eu2SnS4", "space_group": "Pbam", "property": "magnetic ordering temperature, exchange couplings and magnons", "method": {"name": "r²SCAN+U (U = 5.4 eV on Eu) linear response, with a classical Monte Carlo", "program": "The DFT code and UppASD 6.0.2"}, "notes": ["The spins are turned slightly, with all the electrons free to relax, and the energy is mapped on E = −Σ J e·e over pairs of unit vectors, so a positive J favours parallel spins.", "The Curie–Weiss temperature is much rougher than an ordering temperature, and can have the wrong sign where couplings compete.", "A coupling's neighbours are the number of such pairs that an atom of its first site has, on average.", "The values leave out spin–orbit coupling.", "The remaining notes are on the crystal's structure and ground state.", "r²SCAN can make the volume of a compound of divalent Eu 5% too small."], "caution": "Some of these results are doubtful; see the notes after them.", "structure": {"cell": {"a": 7.179, "b": 11.465, "c": 4.062}, "sites": [["Eu", "4g", 0.0902, 0.3182, 0], ["Sn", "2b", 0, 0, 0.5], ["S", "4g", 0.233, 0.0536, 0], ["S", "4h", 0.1288, 0.794, 0.5]], "relaxed_in": "r²SCAN+rVV10", "starting_structure": "a measured one from the Crystallography Open Database"}, "values": {"neel_temperature_K": 17, "mean_field_temperature_K": 24, "curie_weiss_temperature_K": 11, "model_keeps_the_order": true, "magnon_bandwidth_meV": 3.8, "fastest_magnon_speed_km_per_s": 0.45, "slowest_magnon_speed_km_per_s": 0.35, "mean_spins_with_what_they_induce_μB": {"Eu": 6.99}, "chief_couplings": [{"pair": "Eu–Eu", "distance_Å": 3.91, "neighbours": 2, "spins": "parallel", "J_meV": 1.65}, {"pair": "Eu–Eu", "distance_Å": 4.06, "neighbours": 2, "spins": "parallel", "J_meV": 1.2}, {"pair": "Eu–Eu", "distance_Å": 4.37, "neighbours": 1, "spins": "opposed", "J_meV": 0.26}, {"pair": "Eu–Eu", "distance_Å": 5.64, "neighbours": 4, "spins": "parallel", "J_meV": -0.38}, {"pair": "Eu–Eu", "distance_Å": 6.17, "neighbours": 2, "spins": "opposed", "J_meV": -0.47}, {"pair": "Eu–Eu", "distance_Å": 7.39, "neighbours": 4, "spins": "opposed", "J_meV": -0.07}, {"pair": "Eu–Eu", "distance_Å": 8.45, "neighbours": 2, "spins": "opposed", "J_meV": -0.14}]}, "ground_state": {"method": "r²SCAN+rVV10", "program": "dft", "energy_above_hull_meV_per_atom": 16, "magnetic_order": "antiferromagnetic"}, "notes_on_the_results": {"notes": ["Europium's couplings are weak, so they can be sensitive to the PAW data, to the U, and to the orbitals on which that acts, which here are orthogonalised pseudo-atomic ones.", "In this calculation it is a metal.", "All of one atom's couplings add up to: Eu +6.32 meV. In such a sum each counts as positive where it favours this order. The model fades them out between 12 and 24 Å, and each sum is of the faded ones, though the chief couplings are given whole. In the model, parallel spins lie 1.7 meV per spin above this order, with the structure held.", "In the model this order is stable against every small turn, so no spiral, canting or other order lies lower.", "The magnons are from linear spin-wave theory without anisotropy. The higher magnons would be broadened by the electrons' spin flips.", "The response is on a k-mesh of 180 points, with a smearing of 0.1 eV.", "A metal's distant couplings converge slowly. In our test on 142 metals of up to 16 atoms, by the force theorem, a k-mesh 1.5 times as fine, with the couplings faded out by 36 Å, changed the mean-field temperature by a median 1%. It changed those stiffnesses and magnon speeds that we would give as values by a median 3%, and one in ten by over 14%, and it reversed the order's stability against small turns in 9 of the metals.", "The remaining notes are on the crystal's structure and ground state.", "Its volume ends 10% smaller than in the measured structure from which it began, which is beyond the usual error.", "The crystal's relaxation began in space group Pnma with 28 atoms in the primitive cell, and ended within 0.03 Å of the higher symmetry of space group Pbam.", "Learned potentials relaxed some other structures of this formula and put them higher, and DFT didn't calculate them, so one may still be lower.", "r²SCAN puts europium's filled 4f states too high, which often closes a gap. In that functional the crystal's electrons nearly fill whole bands, so the real one may well be a semiconductor.", "r²SCAN+rVV10 can choose the wrong magnetic order in a metal."]}, "run_times": {"this_property": ["r²SCAN+U single point (28 atoms, 24 k-points, spin-polarised, light settings): 16 s on 16 vCPUs (AMD EPYC).", "r²SCAN+U single point with exchange couplings (28 atoms, 180 k-points, spin-polarised): 13 min on 60 vCPUs (Intel Xeon).", "UppASD, classical Heisenberg Monte Carlo temperature scan with the model's ground state and spin waves (8 spins and 2,700 couplings per cell, supercells of some thousands of spins): 3.6 min on 2 vCPUs (AMD EPYC).", "Together these used 13 vCPU-hours."]}}